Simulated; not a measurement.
{"formula": "YMnTe3", "space_group": "P2_1/m", "property": "relaxed structure and formation energy", "method": {"name": "r²SCAN+rVV10", "program": "our DFT code"}, "notes": ["A learned potential took the relaxation's first steps, and DFT finished it. No distortion of lower symmetry was looked for, except any that an order of spins or orbitals brings, so the crystal may be unstable against one.", "The values with spin–orbit coupling rest on a further run, with no atom moved and the spins started along c. All the others leave it out.", "The hull is built from a list of measured and predicted phases of these elements, in the same method. Most of those were relaxed by a learned potential and then loosely by DFT, which in a few left the potential's cell as it was.", "In our tests the cohesive energies of 22 transition metals missed by 0.4 eV per atom on average, and a compound carries its elements' errors in proportion.", "The states at the Fermi level are averaged over about 0.1 eV.", "A label such as Te1 counts that element's sites, in the structure's order.", "Our list of phases has no other structure of this formula, so none was compared.", "r²SCAN+rVV10 can give a metal moments that are too large, or that the real one lacks, and can choose the wrong order."], "values": {"formation_energy_eV_per_atom": -1.003, "energy_above_hull_meV_per_atom": 76, "cohesive_energy_eV_per_atom": 4.07, "band_gap_eV": 0.0, "states_at_fermi_level_per_eV_per_atom": 0.33, "unenhanced_sommerfeld_coefficient_mJ_per_K2_per_mol_of_atoms": 0.78, "density_g_per_cm3": 6.21, "volume_Å3_per_atom": 28.18, "magnetic_order": "ferromagnetic", "kind_of_order_is_decided_in_this_method": true, "net_moment_μB_per_formula_unit": 4.01, "formation_energy_with_spin_orbit_eV_per_atom": -0.998, "band_gap_with_spin_orbit_eV": 0.0, "states_at_fermi_level_with_spin_orbit_per_eV_per_atom": 0.34, "dimensions_of_bonding": 3, "is_polar": false, "nearest_neighbours_Å": {"Mn–Te": 2.7, "Y–Te": 3.07}, "neighbours": {"Y": "8 Te at 3.07 to 3.29 Å", "Mn": "6 Te at 2.70 to 2.86 Å [MnTe₆ octahedron, angles 81 to 102°]", "Te1": "2 Mn at 2.86 Å (95° apart), 3 Y (2 at 3.20 and 1 at 3.29 Å) and 2 Te at 3.37 Å", "Te2": "3 Mn (1 at 2.80 and 2 at 2.85 Å) and 2 Y at 3.25 Å", "Te3": "1 Mn at 2.70 Å and 3 Y (2 at 3.07 and 1 at 3.22 Å)"}, "shortest_distances_of_other_pairs_Å": {"Y–Mn": 3.82}, "lowest_mixture_of_other_formulas": [{"formula": "Y2Te3", "space_group": "Fddd", "share_of_atoms": 0.5, "formation_energy_eV_per_atom": -1.685, "structure_is_from": "the Materials Project"}, {"formula": "MnTe2", "space_group": "P-3m1", "share_of_atoms": 0.3, "formation_energy_eV_per_atom": -0.41, "structure_is_by_analogy": true}, {"formula": "MnTe", "space_group": "P4/nmm", "share_of_atoms": 0.2, "formation_energy_eV_per_atom": -0.568, "structure_is_from": "our own calculations"}], "energy_above_that_mixture_meV_per_atom": 76}, "structure": {"cell": {"a": 7.858, "b": 4.198, "c": 8.562, "beta": 94.03}, "sites": [["Y", "2e", 0.1231, 0.25, 0.2852], ["Mn", "2e", 0.6466, 0.25, 0.1626], ["Te", "2e", 0.1214, 0.25, 0.9012], ["Te", "2e", 0.5982, 0.25, 0.8352], ["Te", "2e", 0.7764, 0.25, 0.4635]], "relaxed_in": "r²SCAN+rVV10", "before_relaxation": {"source": "a calculated one from the Alexandria database", "space_group": "P2_1/m", "cell": {"a": 7.854, "b": 4.207, "c": 8.594, "beta": 94.14}, "sites": [["Y", "2e", 0.1202, 0.25, 0.2852], ["Mn", "2e", 0.648, 0.25, 0.1644], ["Te", "2e", 0.1259, 0.25, 0.9045], ["Te", "2e", 0.5981, 0.25, 0.8393], ["Te", "2e", 0.774, 0.25, 0.4632]]}}, "repeats": [{"of": "relaxation and ground state", "report": ["VASP relaxed YMnTe₃ again in r²SCAN+rVV10, from our DFT code's structure but with its own starting spins, with VASP's own PAW files and energies of the elements. Our DFT code's values are in brackets.", "It has space group P2_1/m, with a = 7.870 Å (7.858 Å), b = 4.210 Å (4.198 Å), c = 8.568 Å (8.562 Å), β = 94.14° (94.03°), and no atom shifted by more than 0.003 Å within the cell.", "Formation energy: −0.999 eV per atom (−1.003).", "Volume: 28.32 Å³ per atom (28.18).", "Gap: 0.00 eV (0.00).", "Net moment: 4.01 μB per formula unit (4.01).", "Largest site moment: 4.13 μB (4.12).", "Magnetism: ferromagnetic, with a net moment of 4.01 μB per formula unit (μ₀M = 0.330 T). The moments within atomic spheres, whose radii are about 0.4 of each atom's shortest bond and so grow with it, are Y 0.03, Mn 4.13, Te1 −0.15, Te2 −0.08, Te3 −0.04 μB.", "This is the lowest state found from ten collinear starts. On the structure relaxed from parallel spins, rougher runs with fewer k-points give the states these energies in meV per Mn, by the share of Mn–Mn pairs that are opposed: parallel, 0; none at 4.07 Å and half at 6.73 Å, +25; half at 4.07 Å and 1/4 at 6.73 Å, +33; all at 4.07 Å and half at 6.73 Å, +33. With each relaxed and with the full k-points, the best other state lies 19.3 meV per Mn higher. The list leaves out further states, from +40 up."], "run_times": {"this_calculation": ["The learned potential PET-OMat, finite-difference Hessian to precondition DFT's relaxation, 2 runs: 10 s (20 atoms) and 11 s (10 atoms) on 4 vCPUs (AMD EPYC)."]}}], "notes_on_the_results": {"notes": ["Through its 8 Te, Y shares faces with 2 Y and 1 Mn, edges with 4 Y and 3 Mn, and corners with 6 Mn. Through its 6 Te, Mn shares a face with 1 Y, edges with 3 Y and 4 Mn, and corners with 6 Y.", "The formation energy is relative to hcp Y (ferromagnetic in r²SCAN+rVV10, unlike the real metal; the moments lower that metal by about 40 meV per Y atom), antiferromagnetic δ-Mn (lower in r²SCAN+rVV10 than its usual form) and trigonal Te.", "The MnTe₂ in the mixture lies 5 meV per atom below a measured form, which is in space group Pa-3 (COD 1011352).", "The MnTe in the mixture lies 12 meV per atom below its usual form, which is in space group P6_3/mmc (COD 1537607)."], "on_the_method": {"known_error": "On compounds with a large volume per atom in our tests, it missed measured formation enthalpies by 0.06 eV per atom and volumes by 1.7% on average. Its competing phases and elements may have used any of our builds. Put on one zero, their energies agreed within 0.13 meV per atom in nine of ten, but about one magnetic run in fifty ended in another state."}}, "run_times": {"relaxation_and_ground_state": ["The learned potential PET-OMat, first guess at the structure, which DFT may not use (10 atoms): 14 s on 4 vCPUs (AMD EPYC).", "Our DFT code, r²SCAN+rVV10 single point (10 atoms, 36 k-points, spin-polarised): 13 s on 4 vCPUs (AMD EPYC).", "Our DFT code, r²SCAN+rVV10 single point, 16 runs (spin-polarised): from 11 s (10 atoms, 168 k-points, light settings) to 63 s (40 atoms, 48 k-points, light settings) on 16 vCPUs (AMD EPYC), summing to 6.3 min.", "Our DFT code, r²SCAN+rVV10 relaxation, 2 runs (spin-polarised): 29 s (10 atoms, 150 k-points, 7 steps) and 47 s (20 atoms, 80 k-points, 5 steps) on 16 vCPUs (AMD EPYC).", "Our DFT code, r²SCAN+rVV10 single point with band energies, 2 runs (10 atoms, 320 k-points, spin-polarised): 24 s (bands at 21 k-points) and 37 s (bands at 243 k-points) on 16 vCPUs (AMD EPYC).", "Our DFT code, r²SCAN+rVV10 single point with density of states (10 atoms, 72 k-points, 576-point k-mesh for the density of states, spin-polarised): 24 s on 16 vCPUs (AMD EPYC).", "Our DFT code, r²SCAN+rVV10+SOC single point with density of states (10 atoms, 72 k-points, 576-point k-mesh for the density of states): 61 s on 16 vCPUs (AMD EPYC).", "Together these used 2.7 vCPU-hours."]}}